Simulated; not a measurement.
{"step": "Al(N(CH3)2)Cl* → Al(N(CH3)2)* + Cl*", "face": "RuAl(110)", "about": "Part of a network of reactions for the thermal atomic layer deposition of RuAl on itself. The slab was cut from the crystal at rev-vdW-DF2's lattice (a = 2.993 Å), and is 6.3 Å thick, with its lowest 50% of atoms held and Al and Ru outermost. In rev-vdW-DF2 its surface energy is 42% above that of the lowest face that was tried, (100), at chemical potentials midway between those of the film's equilibria with its two neighbouring solids. In rev-vdW-DF2's tests of this slab with Cl, CO and an adatom, a finer k-mesh than the energies' moved an energy of adsorption by up to 0.007 eV (0.4%), a wider cell (where the site was the same) by 0.01 eV (0.6%), and more held layers by 0.05 eV (2.7%), where the percentages are of those energies' mean size. The clean slab has no moment in rev-vdW-DF2, but r²SCAN+rVV10 has a magnetic state that is 1 meV an atom lower, which isn't used.", "method": "Plane-wave PAW DFT in our DFT code. rev-vdW-DF2 made the structures and vibrations, from starts that learned potentials proposed, and r²SCAN+rVV10, optB88-vdW and RPBE are single points on those structures. optB88-vdW is close kin to rev-vdW-DF2, so their agreement shows little, and RPBE has no dispersion, so it binds large fragments too weakly. A star marks what is adsorbed. Each fragment is alone in its cell on a clean face, where a film that grows is crowded and rough. Energies are electronic, with no zero-point energy unless they say so. The slab is Al32Ru32, with its lowest 32 atoms held, in a cell of 1.01 nm² by 25 Å, with a dipole correction. Its k-mesh is 2×2 shifted for structures and 3×3 for energies, which are extrapolated from a Gaussian smearing of 0.2 eV. Each energy had a search for lower electronic states. rev-vdW-DF2's also tested for a magnet, and the other methods have spin only where it found one. Wavenumbers are with the slab held still, so by the reduced mass the stretch of a bond to one of its atoms is too low, by up to about half where that atom is much the lighter. Reactants and products are each at their lowest found, and apart, from runs that aren't among those timed here. Atoms count as bonded within 1.22 times the sum of their covalent radii plus 0.1 Å, and hollows of different stacking aren't told apart.", "search": "The learned potential PET-MAD began 18 scans and 40 guesses with the bonds half made, and refined the lowest, which it also tried at 24 other places. Another learned potential climbed from 32 copies of the lowest tops. DFT tried 3 of the lowest paths, and a lower one may exist. Moves between sites and conformers are taken to be faster than the step. One calculator jumped between all these structures, which is the likely cause of any warning on its trajectory's energy.", "known_errors": ["Against 15 barriers of small molecules on Ru, Rh, Ir and NiAl, derived from measurements (three are those of functionals that match molecular beams, one of them RPBE), the mean absolute error was 0.41 eV (46% of the mean size) in rev-vdW-DF2, 0.50 (55%) in r²SCAN+rVV10, 0.35 (39%) in optB88-vdW and 0.16 (18%) in RPBE. On average rev-vdW-DF2 put the 7 from the gas 0.56 eV (77%) too low, the 5 splittings on the surface 0.29 eV (31%) too low and the 3 recombinations 0.28 eV (22%) too high. In rev-vdW-DF2, 29 differences between them of over 0.2 eV (0.87 on average) were 58% off, and 86% had the right sign. So rev-vdW-DF2 missed our pass mark (0.2 eV and 25%, with differences under 50% off and 85% right in sign). RPBE met it. Trends between faces are barely tested. No measured case had a halogen, a precursor or a large ligand, or was on Mo or a silicide.", "In all 26 whole reactions that were checked against tabulated enthalpies (of metal halides, carbonyls and RuO₄), all four methods put the way from the gaseous precursor to the film too far uphill, by a mean 1.6 to 1.9 eV a molecule (47% to 57% of the mean size). Their spread doesn't show this error, and how it's shared among the steps is unknown.", "A random 162 steps were searched again on PET-MAD alone, about three times as hard and from another seed. In rev-vdW-DF2 its top was over 0.1 eV lower (about 14% of a typical barrier) in 24, and that much higher in 11. Only 10 of the lower ones were converged saddles that lead to the products, and those were at most 0.5 eV lower.", "As a test of the program alone, VASP made r²SCAN+rVV10 single points on the same structures for 1099 steps of smaller fragments without spin. Its barriers differed from our DFT code's by a mean 0.004 eV (0.6% of their mean size), and by at most 0.03."], "outcome": "The top is a saddle that was converged on DFT's forces, with a negative curvature along its mode. DFT relaxations from its two sides gave the structures before and after it. Those could stop at 0.05 eV/Å, so either may be a shelf and no true minimum.", "top_above_the_reactants_eV": {"rev-vdW-DF2": 0.26, "r²SCAN+rVV10": 0.32, "optB88-vdW": 0.29, "RPBE": 0.54, "range": "0.28 eV, 79% of their mean size (0.06 eV without RPBE)"}, "reaction_energy_eV": {"rev-vdW-DF2": 0.25, "r²SCAN+rVV10": 0.26, "optB88-vdW": 0.31, "RPBE": 0.1, "range": "0.21 eV, 91% of their mean size (0.06 eV without RPBE)", "signs": "agree"}, "rates": {"about": "By transition-state theory, at kT/h over the highest in free energy of the top and the two sides, with no tunnelling, diffusion or count of equivalent paths. Where two fragments meet, a constant is per site, and is to be multiplied by both coverages. The adsorbate's atoms vibrate harmonically on a rigid slab, with imaginary modes and those under 50 cm⁻¹ raised to that, which understates the entropy of what is loosely bound.", "°C": [200, 300, 400], "forward": {"rev-vdW-DF2_zero_point_change_to_the_top_eV": -0.01, "rev-vdW-DF2_prefactor_over_the_top_at_300_°C_per_s": "1.1e+12", "log10_rate_constant_per_s": {"rev-vdW-DF2": [9.4, 9.8, 10.2], "r²SCAN+rVV10": [8.8, 9.3, 9.8], "optB88-vdW": [9.0, 9.5, 9.9], "RPBE": [6.4, 7.4, 8.1], "range": [3.0, 2.4, 2.1], "range_without_RPBE": [0.6, 0.5, 0.4]}}, "backward": {"rev-vdW-DF2_zero_point_change_to_the_top_eV": 0.02, "rev-vdW-DF2_prefactor_over_the_top_at_300_°C_per_s": "1.9e+11", "log10_rate_constant_per_s": {"rev-vdW-DF2": [11.1, 11.1, 11.1], "r²SCAN+rVV10": [10.5, 10.6, 10.7], "optB88-vdW": [11.3, 11.3, 11.3], "RPBE": [6.4, 7.2, 7.8], "range": [4.9, 4.1, 3.5], "range_without_RPBE": [0.8, 0.7, 0.6]}}}, "in_rev-vdW-DF2": {"apart": {"Al(N(CH3)2)Cl*": "Al to 2 Al and 2 Ru; N to 1 Ru", "Al(N(CH3)2)*": "Al to 2 Al and 2 Ru", "Cl*": "Cl to 1 Al and 2 Ru"}, "along_the_path": {"before": {"eV_against_the_top_on_the_structures_mesh": -0.27, "parting_Al1–Cl11_Å": 2.14, "bonded": "Al to 2 Al and 2 Ru; N to 1 Ru"}, "top": {"eV_against_the_top_on_the_structures_mesh": 0.0, "parting_Al1–Cl11_Å": 2.54, "bonded": "Al to 1 Al and 2 Ru; N to 1 Ru; Cl to 1 Al and 1 Ru"}, "after": {"eV_against_the_top_on_the_structures_mesh": -0.13, "parting_Al1–Cl11_Å": 3.52, "bonded": "Al to 2 Al and 2 Ru; N to 1 Ru; Cl to 1 Al and 2 Ru"}}, "at_the_top": {"bonds_to_the_slab_Å": {"Al1–Ru(s)": [2.39, 2.67], "Al1–Al(s)": [2.65], "N6–Ru(s)": [2.33], "Cl11–Al(s)": [2.63], "Cl11–Ru(s)": [2.73]}, "own_bonds_Å": {"Al1–N6": 1.89, "C2–N6": 1.48, "N6–C7": 1.48, "Al1–Cl11": 2.54}, "bader_charge_e": 0.23, "bader_charges_e": {"Al1": 1.64, "C2": 0.31, "N6": -1.29, "C7": 0.31, "Cl11": -0.74}, "work_function_eV": {"clean": 4.91, "with_it": 4.27}, "d_band_centre_of_the_bonded_atoms_when_clean_eV": -0.83, "largest_move_of_a_slab_atom_Å": 0.2, "wavenumbers_cm-1": "50i 63 87 106 134 158 165 208 248 267 294 296 361 421 567 915 1012 1070 1107 1122 1208 1384 1408 1414 1431 1434 1448 2884 2887 2938 2942 2986 3015", "structure_Å": "Al1 0.00 0.00 1.96; C2 2.58 0.48 3.14; H3 2.42 0.40 4.23; H4 2.74 -0.53 2.74; H5 3.50 1.06 2.96; N6 1.42 1.13 2.49; C7 1.19 2.42 3.16; H8 0.29 2.92 2.76; H9 2.06 3.09 3.00; H10 1.05 2.28 4.24; Cl11 -2.05 1.48 2.24; Al(s) -1.04 1.17 -0.17; Ru(s) 1.53 1.24 0.17; Ru(s) -0.28 -1.35 0.01; Ru(s) -3.65 1.28 0.03"}}, "run_times": ["a search for a fragment's poses with the learned potential PET-MAD (75 atoms): 544 s on 16 vCPUs (AMD EPYC).", "a search for a step's saddles with the learned potential PET-MAD (75 atoms): 540 s on 16 vCPUs (Intel Xeon).", "rev-vdW-DF2 search for a saddle and its ends in our DFT code, with the learned potential PET-MAD choosing the steps (75 atoms): 645 s on 16 vCPUs (AMD EPYC).", "rev-vdW-DF2 relaxation of a slab in our DFT code (64 atoms): 22 s on 16 vCPUs (AMD EPYC).", "rev-vdW-DF2 single point on a slab in our DFT code, with a search for lower electronic states, 3 runs (64 to 75 atoms): 15 to 615 s each on 16 vCPUs (AMD EPYC, Intel Xeon).", "r²SCAN+rVV10 single point on a slab in our DFT code, with a search for lower electronic states, 2 runs (64 to 75 atoms): 85 to 202 s each on 16 vCPUs (AMD EPYC, Intel Xeon).", "optB88-vdW single point on a slab in our DFT code, with a search for lower electronic states, 2 runs (64 to 75 atoms): 29 to 35 s each on 16 vCPUs (AMD EPYC).", "RPBE single point on a slab in our DFT code, with a search for lower electronic states, 2 runs (64 to 75 atoms): 24 to 44 s each on 16 vCPUs (AMD EPYC, Intel Xeon).", "searches for saddles and their ends with a learned potential, and not DFT (75 atoms): 23 s on one shared H100.", "rev-vdW-DF2 force constants of an adsorbate by finite differences in our DFT code, 2 runs (75 atoms): 337 to 758 s each on 16 vCPUs (AMD EPYC, Intel Xeon)."]}